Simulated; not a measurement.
{"formula": "BaCeCrN4", "space_group": "P2_1/m", "property": "orbital make-up of the electronic states", "method": {"name": "r²SCAN, with Löwdin's projections of the states", "program": "our DFT code", "known_error": "In our tests on 61 crystals, our DFT code and VASP agreed within 0.05 eV on a centre and 1 point on a share nine times in ten, but another choice of orbitals often changes a share by 10 to 60% of itself, and typically moves a centre by 0.1 eV, or by 0.3 for an early metal's d and 0.7 for a metal's p."}, "notes": ["Our DFT code projects the states on free atoms' orbitals, made orthogonal by Löwdin's method, and our own script averages over energy, so counts and shares are approximate.", "A shell's centre is the mean energy of the middle 80% of its filled states, over all its element's atoms, and its marks are the means around their 10% and 90% points. Its count includes its share of the bonds, so a formally empty shell has one too.", "What a shell has below the lowest energy that is counted, as in the 2s bands of N, O and F, is left out, so its count can be short.", "Energies are from the valence-band top, and states are counted down to −12 eV, or −17 for Ba 5p. A shell may have gaps between its marks, so its centre is a mean and needn't be a level. Weight in a distant band can pull a mark far out, and the centre too.", "The shares of the highest filled and the lowest empty state are means over any states that are degenerate with them. Those within 0.3 eV can differ, since a flatter band nearby can outweigh that state.", "The rest of the states lies in shells that aren't named, such as most elements' outer s, or in no orbital, as between the atoms. Most metals' empty p shells aren't projected on, so their neighbours' counts and shares take in part of that weight.", "The empty d shell of Ba is projected on for the shares, and not for the counts.", "The d shells of Ba and Ce are wide enough to take in part of the neighbours' states, so their weight in the filled states can be too high.", "These states are calculated without spin–orbit coupling, which would split Ba 5p and Ce 4f.", "The remaining notes are on the crystal's structure and ground state.", "The gap in r²SCAN is typically 20 to 30% too narrow, by our tests."], "values": {"filled_shells": {"Ba 5p": {"electrons_per_atom": 5.9, "centre_eV": -11.68, "lower_mark_eV": -13.0, "upper_mark_eV": -11.0}, "Ce 5d": {"electrons_per_atom": 1.6, "centre_eV": -2.47, "lower_mark_eV": -4.2, "upper_mark_eV": -0.9}, "Ce 4f": {"electrons_per_atom": 1.0, "centre_eV": -0.94, "lower_mark_eV": -2.6, "upper_mark_eV": -0.1}, "Cr 3d": {"electrons_per_atom": 4.2, "centre_eV": -3.13, "lower_mark_eV": -4.1, "upper_mark_eV": -2.3}, "N 2p": {"electrons_per_atom": 4.0, "centre_eV": -1.97, "lower_mark_eV": -3.5, "upper_mark_eV": -0.4}}, "shares_within_0.3_eV_of_the_valence_band_top_percent": {"N 2p": 76, "Ce 4f": 15, "Ba 5d": 3, "Ce 5d": 2, "Cr 3d": 1, "the rest": 3}, "shares_within_0.3_eV_of_the_conduction_band_bottom_percent": {"Ce 4f": 92, "Cr 3d": 4, "N 2p": 2, "Ce 5d": 1, "Ba 5d": 1, "the rest": 1}, "shares_of_the_highest_filled_state_percent": {"N 2p": 77, "Ce 4f": 15, "Ce 5d": 2, "Cr 3d": 2, "Ba 5d": 1, "the rest": 4}, "shares_of_the_lowest_empty_state_percent": {"Ce 4f": 84, "Cr 3d": 7, "Ce 5d": 5, "N 2p": 3, "Ba 5d": 1, "the rest": 1}}, "structure": {"cell": {"a": 5.817, "b": 5.62, "c": 7.403, "beta": 107.29}, "sites": [["Ba", "2e", 0.2165, 0.25, 0.426], ["Ce", "2e", 0.2729, 0.25, 0.9479], ["Cr", "2e", 0.7318, 0.25, 0.828], ["N", "2e", 0.9212, 0.25, 0.0505], ["N", "2e", 0.9217, 0.25, 0.6867], ["N", "4f", 0.4589, 0.5091, 0.1999]], "relaxed_in": "r²SCAN", "starting_structure": "a calculated one from the Alexandria database"}, "ground_state": {"method": "r²SCAN", "program": "our DFT code", "energy_above_hull_meV_per_atom": 8, "magnetic_order": "none"}, "notes_on_the_results": {"notes": ["The highest energy at which Ba 5p holds most of the states is −11.09 eV, and the next band begins 7.05 eV above that."]}, "run_times": {"this_property": ["Our DFT code, r²SCAN single point with density of states, 2 runs (14 atoms, 100 k-points, 800-point k-mesh for the density of states): 34 to 63 s each on 16 vCPUs.", "Of these, the runs added for the analysis of the shells (methods run: r²SCAN) used 17 vCPU-minutes.", "Of these, the runs added for the analysis of the band edges (methods run: r²SCAN) used 9.1 vCPU-minutes.", "A calculation may also rest on runs that weren't added for it."]}}